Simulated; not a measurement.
{"formula": "SnV4Se8", "space_group": "C2/m", "property": "orbital make-up of the electronic states", "method": {"name": "r²SCAN, with Löwdin's projections of the states", "program": "our DFT code", "known_error": "In our tests on 61 crystals, our DFT code and VASP agreed within 0.05 eV on a centre and 1 point on a share nine times in ten, but another choice of orbitals often changes a share by 10 to 60% of itself, and typically moves a centre by 0.1 eV, or by 0.3 for an early metal's d and 0.7 for a metal's p."}, "notes": ["Our DFT code projects the states on free atoms' orbitals, made orthogonal by Löwdin's method, and our own script averages over energy, so counts and shares are approximate.", "A shell's centre is the mean energy of the middle 80% of its filled states, over all its element's atoms, and its marks are the means around their 10% and 90% points. Its count includes its share of the bonds, so a formally empty shell has one too.", "Energies are from the Fermi level, and states are counted down to −17 eV. A shell may have gaps between its marks, so its centre is a mean and needn't be a level. Weight in a distant band can pull a mark far out, and the centre too.", "Densities of states are of both spins, and are converged to about 5%, except beside narrow peaks and in dips. Those at the Fermi level are averaged over about 0.1 eV, so beside a steep edge they take in its tail.", "The rest of the states lies in shells that aren't named, such as most elements' outer s, or in no orbital, as between the atoms. Most metals' empty p shells aren't projected on, so their neighbours' counts and shares take in part of that weight.", "These states are calculated without spin–orbit coupling, which would split Se 4p and Sn 5p.", "The remaining notes are on the crystal's structure and ground state.", "Without a U, r²SCAN can turn an insulating sulfide or selenide with moments into a metal, as r²SCAN did GaV₄S₈ in our tests, though most such metals had no gap in HSE06 either.", "r²SCAN can give a metal moments that are too large, or that the real one lacks, and can choose the wrong order."], "values": {"filled_shells": {"Sn 5s": {"electrons_per_atom": 1.6, "centre_eV": -6.42, "lower_mark_eV": -10.7, "upper_mark_eV": -1.0}, "Sn 5p": {"electrons_per_atom": 1.8, "centre_eV": null, "lower_mark_eV": null, "upper_mark_eV": -1.7}, "V 3d": {"electrons_per_atom": 3.7, "centre_eV": -1.99, "lower_mark_eV": -5.0, "upper_mark_eV": -0.5}, "Se 4p": {"electrons_per_atom": 4.5, "centre_eV": -3.12, "lower_mark_eV": -5.1, "upper_mark_eV": -1.3}}, "states_at_the_fermi_level_per_eV_per_atom": 0.2, "mean_states_per_eV_per_atom_in_ranges_from_the_fermi_level": {"−1.5 to 0 eV": 0.58, "−0.3 to 0 eV": 0.26, "0 to 0.3 eV": 0.31, "0 to 1.5 eV": 0.49}, "shares_at_the_fermi_level_percent": {"V 3d": 45, "Se 4p": 38, "Sn 5s": 11, "Sn 5p": 1, "the rest": 5}, "states_at_the_fermi_level_per_eV_per_atom_of_its_element": {"Sn 5s": 0.28, "Sn 5p": 0.037, "V 3d": 0.29, "Se 4p": 0.12}}, "structure": {"cell": {"a": 12.325, "b": 7.299, "c": 8.793, "beta": 131.34}, "sites": [["Sn", "2a", 0, 0, 0], ["V", "4h", 0, 0.2872, 0.5], ["V", "4i", 0.2869, 0, 0.5261], ["Se", "4i", 0.0085, 0, 0.3292], ["Se", "4i", 0.451, 0, 0.2399], ["Se", "8j", 0.2279, 0.2482, 0.2807]], "relaxed_in": "r²SCAN", "starting_structure": "a calculated one from the Alexandria database"}, "ground_state": {"method": "r²SCAN", "program": "our DFT code", "energy_above_hull_meV_per_atom": 26, "magnetic_order": "antiferromagnetic"}, "notes_on_the_results": {"notes": ["Part of Sn 5p lies far down, among the s bands, which pull its lower mark down to −13.4 eV, and can pull its centre too, which comes out at −5.28 eV, so neither is given as a value.", "Within 1.5 eV of the Fermi level the density of states, per eV and atom and averaged over about 0.1 eV, is highest (0.91) at +1.15 eV. It stays above half of that from +0.93 to +1.43 eV. Within 1.5 eV of the Fermi level it is lowest (0.17) at +0.05 eV.", "The remaining notes are on the crystal's structure and ground state.", "Another structure of this formula, one built by analogy with a form of GeV₄Se₈, in space group F-43m, lies 19 meV per atom below the crystal."]}, "run_times": {"this_property": ["Our DFT code, r²SCAN single point with density of states (26 atoms, 108 k-points, 605-point k-mesh for the density of states, spin-polarised): 7.5 min on 16 vCPUs (Intel Xeon)."]}}